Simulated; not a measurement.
{"formula": "CrMn3", "space_group": "P4/mmm", "property": "magnetic ground state among collinear orders", "method": {"name": "r²SCAN", "program": "dft", "known_error": "On metals of V to Ni other than oxides and halides in our tests, it told rightly whether a magnet has a net moment or is an antiferromagnet in 82 of 96, made strong magnets' net moments 14% too large on average, and gave moments to 13 of 22 that have no magnetic order. Its competing phases and elements may have used any of our builds. Put on one zero, their energies agreed within 0.13 meV per atom in nine of ten, but about one magnetic run in fifty ended in another state."}, "notes": ["The moments are spins alone, and a site's is that within a sphere whose radius is about 0.4 of its atom's shortest bond.", "A label such as Mn1 counts that element's sites, in the structure's order.", "Moments that are too large can reverse the polarisation's sign, as they do in iron.", "r²SCAN puts the magnetic metals Cr, Fe and Co too low in energy beside many of their compounds, so one that has been made can seem unstable, most of all where that element is among its competing phases.", "In our tests r²SCAN made most magnetic metals' net moments too large, a few by over half. A weak moment can be several times too large, and even a large one may not be real.", "r²SCAN's large moments on Mn made several metals' volumes over 5% too large in our tests."], "caution": "Some of these results are doubtful; see the notes after them.", "structure": {"cell": {"a": 4.407, "c": 3.006}, "sites": [["Cr", "1a", 0, 0, 0], ["Mn", "1c", 0.5, 0.5, 0], ["Mn", "2e", 0, 0.5, 0.5]], "relaxed_in": "r²SCAN", "starting_structure": "a calculated one from the Alexandria database"}, "values": {"magnetic_order": "ferrimagnetic", "kind_of_order_is_decided_in_this_method": true, "net_moment_μB_per_formula_unit": 0.45, "magnetisation_T": 0.091, "site_moments_μB": {"Cr": -3.17, "Mn1": -3.74, "Mn2": 3.77}, "spin_polarisation_at_fermi_level_percent": -3, "list_of_orders": [{"order": "the ground state's order (spins opposed in all of the Cr–Mn2 pairs at 2.67 Å, all of the Mn1–Mn2 pairs at 2.67 Å and none of the Cr–Cr pairs at 3.01 Å)", "energy_meV_per_magnetic_atom": -571}, {"order": "Cr opposed to Mn (spins opposed in all of the Cr–Mn2 pairs at 2.67 Å, none of the Mn1–Mn2 pairs at 2.67 Å and none of the Cr–Cr pairs at 3.01 Å)", "energy_meV_per_magnetic_atom": -489}, {"order": "spins opposed in half of the Cr–Mn2 pairs at 2.67 Å, half of the Mn1–Mn2 pairs at 2.67 Å and all of the Cr–Cr pairs at 3.01 Å", "energy_meV_per_magnetic_atom": -445}, {"order": "parallel spins", "energy_meV_per_magnetic_atom": 0}]}, "ground_state": {"method": "r²SCAN", "program": "dft", "energy_above_hull_meV_per_atom": 17}, "notes_on_the_results": {"notes": ["By their coarse meshes of k-points, the list's energies can be several meV off.", "The polarisation is averaged over about 0.1 eV, and is negative since it favours the minority spin.", "Spins are opposed in all of the Cr–Mn2 pairs at 2.67 Å and in all of the Mn1–Mn2 pairs at 2.67 Å.", "This is the lowest state found from 29 collinear starts. The list's distances and energies, per Cr or Mn atom, are from rougher runs with fewer k-points, on one structure close to the final one. With the two compared states relaxed and with the full k-points, this state lies 30 meV per Cr or Mn atom below the state that parallel spins led to. Some spins of a parallel start turned over by themselves, so there is no relaxed parallel state to compare with. The list leaves out further states, from −336 up."]}}